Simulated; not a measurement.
{"formula": "PtZnGa2", "space_group": "Cmcm", "property": "electric field gradients and quadrupole couplings", "method": {"name": "r²SCAN", "program": "dft", "known_error": "These runs use's own PAW data, which differ from the ground state's."}, "notes": ["The gradients are for atoms at rest. Vzz is the tensor's principal value of largest size. A coupling is the size of eQVzz/h, for the isotope's tabulated quadrupole moment Q (Stone, IAEA, INDC(NDS)-0833, 2021).", "Spin–orbit coupling is left out, which can move the gradients at and beside Pt. In our tests it moved some heavy elements' by next to nothing, and Bi's in Bi₂Se₃ by over half.", "We haven't compared a gradient at Pt with measurement, so the known error doesn't cover it."], "caution": "Some of these results are doubtful; see the notes after them.", "values": {"sites": {"Pt": {"Vzz_1e21_V_per_m2": 17.7, "asymmetry": 0.76, "Vzz_axis": "along a"}, "Zn": {"Vzz_1e21_V_per_m2": -8.63, "asymmetry": 0.72, "isotope": "67Zn", "quadrupole_coupling_size_MHz": 25.5, "highest_NQR_line_MHz": 7.06}, "Ga": {"Vzz_1e21_V_per_m2": -3.64, "asymmetry": 0.4, "isotope": "69Ga", "quadrupole_coupling_size_MHz": 15.1, "highest_NQR_line_MHz": 7.73}}}, "structure": {"cell": {"a": 3.548, "b": 9.024, "c": 8.071}, "sites": [["Pt", "4c", 0, 0.2273, 0.25], ["Zn", "4c", 0, 0.9439, 0.25], ["Ga", "8f", 0, 0.3624, 0.5402]], "relaxed_in": "r²SCAN", "starting_structure": "a calculated one from the Alexandria database"}, "ground_state": {"method": "r²SCAN", "program": "dft", "energy_above_hull_meV_per_atom": 34, "magnetic_order": "none"}, "notes_on_the_results": {"notes": ["By Löwdin's projections in the DFT code, Pt's d orbitals hold 9.06 electrons, and dxy + dx²−y² − (dxz + dyz)/2 − dz² is −0.02, with z along the axis of Vzz. These counts move charge from anions to cations, so they compare only between sites with like neighbours, and to about 0.03 electron. A positive imbalance makes Vzz more positive, but uneven p orbitals, which aren't counted, often outweigh it.", "The gradient at Pt is what is left of large parts that cancel.", "At Zn and Ga, a coarser mesh of k-points may change the gradient by up to a quarter, or by 0.04 × 10²¹ V/m² where it is small."]}, "run_times": {"this_property": ["r²SCAN single point with electric field gradients (8 atoms, 3,000 k-points): 30 s on 4 vCPUs (AMD EPYC).", "r²SCAN single point with electric field gradients on a coarser k-mesh as a check (8 atoms, 1,512 k-points): 49 s on 4 vCPUs (Intel Xeon).", "r²SCAN single point (8 atoms, 648 k-points): 33 s on 4 vCPUs (Intel Xeon).", "Together these used 7.5 vCPU-minutes."]}}